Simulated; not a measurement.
{"formula": "CdS2O7", "space_group": "P2_1/c", "property": "lattice thermal conductivity", "of": {"temperature_K": 300}, "method": {"name": "the phonons' Boltzmann equation with three-phonon, four-phonon and isotope scattering, and wave-like tunnelling between branches, on forces from r²SCAN", "program": "The DFT code, and phono3py 4.13, with our own scripts for the force constants, the four-phonon rates and the isotopes' scattering", "known_error": "In our test of r²SCAN near 300 K on 44 crystals that are bonded in three dimensions, it lay typically 13% above single crystals' measured values and 50% above polycrystals', and one in ten was off by a factor of 2. Our first tests had four-phonon rates from the quartic constants alone. With this record's method, on r²SCAN's or r²SCAN+rVV10's forces from the DFT code, 68 crystals' conductivities near 300 K lay a median of 12% above their measured values, and missed them by a factor of 1.3 on average. Most of those have no molecular ion."}, "notes": ["The crystal is taken as perfectly ordered, and any mixing of its elements on one kind of site, as in a solid solution, would usually lower the conductivity, and greatly if their masses differ widely.", "The conductivity is a mean over directions, for the perfect lattice as it is at 0 K, whether or not that survives to this temperature.", "The force constants were fitted to the forces in 70 randomly displaced supercells, with Born charges found by perturbation theory with r²SCAN.", "The strongest bonds set the cubic forces' share, which says little of a loosely held atom.", "The carriers' medians are weighted by the heat that each mode carries, and that of the free path needn't be the product of the other two. These medians follow whichever modes still carry the heat, so more scattering can raise them.", "Branches are counted from the lowest at each wavevector.", "The phonons' mesh has 105 wavevectors, and a listed mode's share of the heat is that of all its equivalent wavevectors together. The modes nearest Γ also stand for the longer waves that the mesh misses, so their shares, and those of the lowest frequencies, depend on the mesh.", "Tunnelling between branches is in the conductivity, and is left out of the shares of the heat and of the medians.", "An element's sites are numbered in the order in which the structure lists them.", "Wavevectors q are in the reciprocal axes of the conventional cell.", "The remaining notes are on the crystal's structure and ground state.", "The gap in r²SCAN is typically 20 to 30% too narrow, by our tests."], "structure": {"cell": {"a": 5.201, "b": 13.012, "c": 9.682, "beta": 121.1}, "sites": [["Cd", "4e", 0.1337, 0.1534, 0.3299], ["S", "4e", 0.2774, 0.6825, 0.5877], ["S", "4e", 0.3654, 0.0228, 0.6914], ["O", "4e", 0.0055, 0.6726, 0.432], ["O", "4e", 0.1824, 0.5129, 0.2547], ["O", "4e", 0.2367, 0.1099, 0.5832], ["O", "4e", 0.238, 0.7412, 0.7028], ["O", "4e", 0.3254, 0.5636, 0.6516], ["O", "4e", 0.4555, 0.209, 0.9158], ["O", "4e", 0.4718, 0.5583, 0.1313]], "relaxed_in": "r²SCAN", "starting_structure": "a calculated one from the Materials Project"}, "values": {"conductivity_W_per_m_K": 1.1, "conductivity_by_axis_W_per_m_K": {"a": 1.2, "b": 0.92, "c": 0.98}, "principal_conductivities_W_per_m_K": [0.92, 0.98, 1.3], "isotopically_pure_conductivity_W_per_m_K": 1.1, "conductivity_in_100_nm_grains_W_per_m_K": 0.94, "conductivity_by_axis_within_one_100_nm_grain_W_per_m_K": {"a": 1.1, "b": 0.82, "c": 0.86}, "frequency_below_which_heat_is_carried_in_100_nm_grains_cm-1": {"50%": 38, "90%": 150}, "percent_of_heat_by_the_lowest_three_branches_in_100_nm_grains": 59, "lattice_thermal_diffusivity_mm2_per_s": 0.56, "isochoric_heat_capacity_MJ_per_m3_K": 1.91, "heat_carriers": {"median_free_path_nm": 12, "median_speed_km_per_s": 1.7, "median_lifetime_ps": 6.9, "percent_of_heat_capacity_that_carries_half_the_heat": 0.81}, "frequency_below_which_heat_is_carried_cm-1": {"50%": 35, "90%": 125}, "percent_of_heat_by_frequency_cm-1": {"0 to 25": 31, "25 to 50": 39, "50 to 75": 13, "75 to 100": 5, "100 to 125": 2, "125 to 150": 2, "150 to 175": 2, "175 to 200": 1, "200 to 225": 1, "over 225": 5}, "percent_of_heat_by_branch": {"1": 27, "2": 24, "3": 14, "4": 4, "5": 3, "6": 3, "7 to 120": 24}, "modes_that_carry_the_most_heat": [{"branch": 1, "at": "q = (0, 0, 1/5)", "equivalent_wavevectors": 2, "frequency_cm-1": 15, "speed_km_per_s": 2.0, "lifetime_ps": 34, "percent_of_heat": 3.9}, {"branch": 2, "at": "q = (0, 0, 1/5)", "equivalent_wavevectors": 2, "frequency_cm-1": 17, "speed_km_per_s": 2.3, "lifetime_ps": 24, "percent_of_heat": 3.6}, {"branch": 3, "at": "q = (1/7, 0, −1/5)", "equivalent_wavevectors": 2, "frequency_cm-1": 30, "speed_km_per_s": 3.0, "lifetime_ps": 11, "percent_of_heat": 3.6}, {"branch": 2, "at": "q = (1/7, 1/3, −1/5)", "equivalent_wavevectors": 4, "frequency_cm-1": 24, "speed_km_per_s": 2.1, "lifetime_ps": 13, "percent_of_heat": 3.5}, {"branch": 1, "at": "q = (1/7, 0, −1/5)", "equivalent_wavevectors": 2, "frequency_cm-1": 18, "speed_km_per_s": 2.1, "lifetime_ps": 21, "percent_of_heat": 3.3}, {"branch": 1, "at": "q = (1/7, 1/3, −1/5)", "equivalent_wavevectors": 4, "frequency_cm-1": 23, "speed_km_per_s": 1.7, "lifetime_ps": 18, "percent_of_heat": 2.9}, {"branch": 2, "at": "q = (0, 1/3, 0)", "equivalent_wavevectors": 2, "frequency_cm-1": 24, "speed_km_per_s": 2.4, "lifetime_ps": 14, "percent_of_heat": 2.9}, {"branch": 1, "at": "q = (0, 1/3, 0)", "equivalent_wavevectors": 2, "frequency_cm-1": 14, "speed_km_per_s": 1.7, "lifetime_ps": 26, "percent_of_heat": 2.5}], "heat_capacity_weighted_anharmonic_linewidth_percent_of_frequency": 3.9, "cubic_forces_at_classical_thermal_displacements_percent_of_harmonic": 13, "four_phonon_percent_of_heat_carrying_phonons_scattering": 7, "tunnelling_percent_of_conductivity": 26}, "ground_state": {"method": "r²SCAN", "program": "dft", "energy_above_hull_meV_per_atom": 0, "magnetic_order": "none"}, "notes_on_the_results": {"notes": ["The isotopes' scattering is by Tamura's formula, with each atom's density of modes from our own sum over 8,333 wavevectors, in place of phono3py's widths.", "The four-phonon rates are our own sum of the golden rule. Beside the quartic constants, their amplitude has the cubic ones in second order, which cancel much of the quartic term where stiff bonds swing.", "Resonances, which the three-phonon rates already count, are subtracted from the four-phonon ones, and a rate that then falls below zero is set to zero.", "The direction of the lowest principal value lies along b.", "The conductivity along b may not be converged, since the mesh of phonons has no more wavevectors along b than the coarser one that checks it.", "The conductivity would be 6% higher without four-phonon scattering, and unchanged in the relaxation-time approximation.", "Our own correction for the longest sound waves, which phono3py's mesh samples poorly, gives 14% of the conductivity.", "The grains' walls are taken to scatter every phonon. The conductivity in grains includes 0.28 W/(m K) of tunnelling, which was calculated again with the walls' scattering added to the modes' widths. The values by axis within one grain include tunnelling.", "Tunnelling isn't calculated again for the mean values without four-phonon scattering and with one isotope of each element, but is held at 0.28 W/(m K).", "By the fitted force constants, the lowest optical mode at Γ is 41 cm⁻¹, moving the atoms mostly along c, with 41% of its kinetic energy on O, 40% on Cd and 19% on S (13% on S2); and the lowest mode of the waves that double the cell, at q = (0, 1/2, 0), is 21 cm⁻¹, moving the atoms mostly along c, with 40% of its kinetic energy on Cd, 39% on O and 21% on S (11% on S2 and 10% on S1). Under 40 cm⁻¹ the fit can be off by tens of cm⁻¹, and can hide a weak instability. A mode can be low because its atoms are heavy, so these shares needn't show which atom is held most loosely.", "A separate calculation of its harmonic spectrum, by frozen waves, found no imaginary mode at its own wavevectors."]}, "run_times": {"this_property": ["Drawing of randomly displaced supercells: 6 s on 4 vCPUs (AMD EPYC).", "r²SCAN single point, 74 runs: from 8 s (120 atoms, 2 k-points) to 70 s (200 atoms, 3 k-points) on 16 vCPUs, summing to 30 min.", "r²SCAN DFPT permittivity and Born charges with their ground state (40 atoms, 24 k-points, further k-points of its own for the field's response): 40 s on 16 vCPUs (Intel Xeon).", "phono3py and our own script, phonon Boltzmann transport with three-phonon scattering and randomly sampled four-phonon processes, after a fit of force constants to given forces (40 atoms, 105 three-phonon q-points): 27 min on 16 vCPUs (AMD EPYC).", "Together these used 15 vCPU-hours."]}}